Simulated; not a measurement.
{"formula": "Ni6Cu5Al", "space_group": "Immm", "property": "orbital make-up of the electronic states", "method": {"name": "r²SCAN, with Löwdin's projections of the states", "program": "our DFT code", "known_error": "In our tests on 61 crystals, our DFT code and VASP agreed within 0.05 eV on a centre and 1 point on a share nine times in ten, but another choice of orbitals often changes a share by 10 to 60% of itself, and typically moves a centre by 0.1 eV, or by 0.3 for an early metal's d and 0.7 for a metal's p."}, "notes": ["Our DFT code projects the states on free atoms' orbitals, made orthogonal by Löwdin's method, and our own script averages over energy, so counts and shares are approximate.", "A shell's centre is the mean energy of the middle 80% of its filled states, over all its element's atoms, and its marks are the means around their 10% and 90% points. Its count includes its share of the bonds, so a formally empty shell has one too.", "Energies are from the Fermi level, and states are counted down to −12 eV, or −17 for Al 3p. A shell may have gaps between its marks, so its centre is a mean and needn't be a level. Weight in a distant band can pull a mark far out, and the centre too.", "Densities of states are of both spins, and are converged to about 5%, except beside narrow peaks and in dips. Those at the Fermi level are averaged over about 0.1 eV, so beside a steep edge they take in its tail.", "The rest of the states lies in shells that aren't named, such as most elements' outer s, or in no orbital, as between the atoms. Most metals' empty p shells aren't projected on, so their neighbours' counts and shares take in part of that weight."], "caution": "The crystal's structure or ground state is in some doubt; see the notes after the results.", "values": {"filled_shells": {"Ni 3d": {"electrons_per_atom": 8.9, "centre_eV": -1.54, "lower_mark_eV": -3.7, "upper_mark_eV": -0.4}, "Cu 3d": {"electrons_per_atom": 9.7, "centre_eV": -2.97, "lower_mark_eV": -4.3, "upper_mark_eV": -1.2}, "Al 3p": {"electrons_per_atom": 2.6, "centre_eV": -4.23, "lower_mark_eV": -7.1, "upper_mark_eV": -1.5}}, "states_at_the_fermi_level_per_eV_per_atom": 0.62, "mean_states_per_eV_per_atom_in_ranges_from_the_fermi_level": {"−1.5 to 0 eV": 2.06, "−0.3 to 0 eV": 1.07, "0 to 0.3 eV": 0.54, "0 to 1.5 eV": 0.35}, "shares_at_the_fermi_level_percent": {"Ni 3d": 68, "Cu 3d": 13, "Al 3p": 3, "the rest": 16}, "states_at_the_fermi_level_per_eV_per_atom_of_its_element": {"Ni 3d": 0.84, "Cu 3d": 0.2, "Al 3p": 0.2}}, "structure": {"cell": {"a": 3.582, "b": 6.876, "c": 10.71}, "sites": [["Ni", "4g", 0, 0.2526, 0], ["Ni", "8l", 0, 0.2485, 0.3335], ["Cu", "2b", 0, 0.5, 0.5], ["Cu", "4i", 0, 0, 0.1654], ["Cu", "4j", 0.5, 0, 0.3299], ["Al", "2c", 0.5, 0.5, 0]], "relaxed_in": "r²SCAN", "starting_structure": "a calculated one from the Alexandria database"}, "ground_state": {"method": "r²SCAN", "program": "our DFT code", "energy_above_hull_meV_per_atom": 67, "magnetic_order": "antiferromagnetic", "kind_of_order_is_decided_in_this_method": false}, "notes_on_the_results": {"notes": ["Within 1.5 eV of the Fermi level the density of states, per eV and atom and averaged over about 0.1 eV, is highest (2.76) at −0.45 eV. Within 1.5 eV of the Fermi level it is lowest (0.27) at +0.75 eV.", "The remaining notes are on the crystal's structure and ground state.", "The magnetic order is undecided, since the lowest states are too close to rank with confidence. DFT often gives a metal weak moments that the real one lacks, so this one's may not be real."]}, "run_times": {"this_property": ["Our DFT code, r²SCAN single point with density of states (24 atoms, 200 k-points, 1,080-point k-mesh for the density of states, spin-polarised): 7.1 min on 16 vCPUs (Intel Xeon)."]}}